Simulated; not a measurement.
{"formula": "C8H4F4O", "space_group": "P2_1/c", "property": "Bader charges", "method": {"name": "r²SCAN+rVV10, with Bader's analysis of the density", "program": "our DFT code", "known_error": "In our tests on over 100 crystals, our DFT code's and VASP's mean charges of an element differed by 0.01 e in the median, and by about 0.3 e at most, in perchlorates, where our DFT code's match a calculation with all the electrons."}, "notes": ["Sites are numbered by element in the order of the structure's list, and are given only where an element's atoms differ by 0.05 e or more.", "A Bader charge is not an oxidation state: in a salt it's usually smaller, and in an alloy it also counts how the atoms share the space.", "Our own script averages the atoms' charges, and gives any maximum of the density on a bond between two like atoms of a non-metal or metalloid to those atoms.", "The remaining notes are on the crystal's structure and ground state.", "In a crystal of molecules, the gap in r²SCAN+rVV10 was typically 35 to 45% narrower than by G₀W₀ in our tests."], "values": {"mean_charges_e": {"C": 0.43, "H": 0.11, "O": -1.16, "F": -0.68}, "charges_of_unlike_sites_e": {"C1": 0.03, "C2": -0.02, "C3": 0.46, "C4": -0.02, "C5": 1.87, "C6": 0.04, "C7": 1.06, "C8": 0.0}, "mean_basin_volumes_Å3": {"C": 9.1, "H": 5.9, "O": 17.4, "F": 15.1}}, "structure": {"cell": {"a": 10.132, "b": 9.408, "c": 7.533, "beta": 101.54}, "sites": [["C", "4e", 0.0896, 0.2079, 0.3697], ["C", "4e", 0.151, 0.1621, 0.9145], ["C", "4e", 0.162, 0.0859, 0.4283], ["C", "4e", 0.2824, 0.1557, 0.0184], ["C", "4e", 0.2836, 0.6194, 0.5012], ["C", "4e", 0.293, 0.0876, 0.527], ["C", "4e", 0.3516, 0.0223, 0.0766], ["C", "4e", 0.3522, 0.2181, 0.5737], ["H", "4e", -0.0123, 0.2004, 0.2926], ["H", "4e", 0.0948, 0.0665, 0.8697], ["H", "4e", 0.3458, -0.0103, 0.5684], ["H", "4e", 0.453, 0.2233, 0.6547], ["O", "4e", 0.4586, 0.0134, 0.1826], ["F", "4e", 0.1019, 0.5409, 0.8882], ["F", "4e", 0.1699, 0.6413, 0.5648], ["F", "4e", 0.2493, 0.6206, 0.3194], ["F", "4e", 0.3654, 0.7292, 0.5518]], "relaxed_in": "r²SCAN+rVV10", "starting_structure": "a measured one from the Crystallography Open Database"}, "ground_state": {"method": "r²SCAN+rVV10", "program": "our DFT code", "energy_above_hull_meV_per_atom": 281, "magnetic_order": "none"}, "notes_on_the_results": {"notes": ["The remaining notes are on the crystal's structure and ground state.", "Its volume ends 8% smaller than in the measured structure from which it began. The calculation leaves out thermal and zero-point expansion."]}, "run_times": {"this_property": ["Our DFT code, r²SCAN+rVV10 single point with Bader charges (68 atoms, 60 k-points): 70 s on 16 vCPUs (Intel Xeon)."]}}